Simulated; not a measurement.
{"what": "The least recoil energy that knocks Cl off a surface, as in sputtering and in the ion step of plasma atomic layer etching", "surface": "bare NiAl(110), then modified (added Cl: 8 in the cell, or 8.7 per nm²)", "kick": "It's given to the Cl atom, along the outward normal.", "series": "Other records change the material, its ending, the modifier, its coverage, the kicked atoms or the angle.", "method": "Born–Oppenheimer molecular dynamics in plane-wave PAW DFT, with r²SCAN in VASP, a cutoff of 400 eV and no dipole correction. It has a shifted 2×2 mesh, Gaussian smearing of 0.2 eV, whose free energy it follows, and the PAW files Al, Cl and Ni.", "search": "The kicked atoms are given one common velocity, and the rest start still, at 0 K. Velocity Verlet moves them on VASP's forces, with no thermostat and a time step that keeps each move under about 0.1 Å. As bonds stretch, the electrons are solved again from spin-polarised starts, and a lower state is taken. A trial near the threshold then goes back to about where that state became the lower. The energy that it still gains is added to the outward motion of the kicked atoms and their ligands. A trial ends once the leading atom has turned back, or has come clear, with whatever it carries, by 2.5 Å more than the covalent radii's sum and at least 4 Å, or by 0.8 Å less once it's over the whole slab and pulled by under 0.2 eV/Å. One that does neither in 1.6 ps or 700 steps, or that nears the slab's next image, counts as not leaving. One that is clear counts as leaving if it has energy to spare. That is its kinetic energy along the normal, less the binding that remains and the numerical drift of the total energy, of which a hot molecule, or one with atoms that weren't kicked, is charged only its rise's share. The binding comes from the slab and the fragment calculated apart, each neutral and as it stands. Kicks are tried until one that takes it off and one that doesn't lie within 6%. That assumes that a stronger kick never does less, which can fail where the atom runs into others or can take them with it. Where that seemed likely, a weaker kick was tried too.", "limits": "This is one site and one direction, and counts only the first flight. What leaves is taken to be neutral, and the electrons stay in their lowest state that was found. Their total spin is free to change, which a real flight may be too quick for, and would then cost more. There are no vibrations, which would spread the threshold, and no spin–orbit coupling, which would lower it for a heavy open-shell atom. It isn't the ion energy at which sputtering begins, since an ion passes on only part of its energy, and that has to be turned outwards.", "check_against_measurements": "Three thresholds in r²SCAN were checked against electron-beam damage. A threshold's largest part is the energy to free an atom, which was checked by 24 elements' cohesive energies, without zero-point or spin–orbit terms. In r²SCAN those are a mean of 0.36 eV (6%) off, and the differences between elements 0.51 eV (25%), of which 94% have the right sign. The three thresholds meet the marks that were set beforehand, and those differences miss theirs, of 20%. Neither check has a surface of this sort, so it's unchecked.", "slab": "Al₃₂Ni₃₂Cl₈, over 92 Å². The slab was cut from the bulk crystal, with 4 atomic layers. The lowest 2 are held at the bulk's places. The modified layer is the lowest, in r²SCAN+rVV10 in our DFT code, of those that learned potentials proposed after 12,007 trial structures. A plasma leaves a layer that is less ordered, and often thicker. Its lattice is r²SCAN+rVV10's, from our DFT code. Its free atoms were relaxed in r²SCAN in VASP, to a largest force of 0.03 eV/Å.", "threshold_in_r²SCAN": {"eV": 3.74, "between_eV": [3.629, 3.829], "found": "where the spare energy vanishes, by interpolation", "the_Cl_leaves_just_above_it_as": "Cl", "ratio_to_the_frozen_removal_energy": 1.04}, "doubts": ["Some of these results are doubtful; see the notes after them."], "the_kicked_atoms": {"about": "In r²SCAN, before the kick. Bonds are judged by distance, up to 1.25 times the covalent radii's sum, but none is counted between a compound's cations, and only one for an H on a non-metal. Bader's charges scatter by about 0.1 e between like atoms.", "kicked_mass_Da": 35.5, "depth_of_the_Cl_under_the_highest_atom_Å": 0.0, "bonds_to_the_rest_Å": {"Cl–Ni": [2.35], "Cl–Al": [2.48, 2.48]}, "Bader_charges_e": {"the_kicked_Cl": -0.75, "mean_of_the_atoms_that_hold_it": {"Al": 1.94, "Ni": -1.48}}}, "frozen_removal_energy": {"about": "The energy to take the kicked atoms far away with every atom frozen, theirs and the slab's, as single points on the r²SCAN structure. The slab and the free atoms are each neutral, and each the lowest that a few starting spins led to. The other methods start from r²SCAN's electronic states, and only rVV10 has long-range dispersion. Nothing relaxes, so it's more than a desorption energy.", "eV": {"r²SCAN": 3.59, "r²SCAN+rVV10": 3.78, "PBEsol": 3.83, "RPBE": 3.03}, "the_methods": "agree that it costs energy", "spread_eV": 0.8, "spread_%_of_r²SCAN's": 22.2, "moments_in_r²SCAN_μB": {"free Cl": 1, "the slab that is left": 0.04}}, "trials_in_r²SCAN": [{"kick_eV": 3.629, "outcome": "Cl comes clear, but would fall back", "after_fs": 125, "steps_calculated": 40, "highest_rise_Å": 3.25, "kinetic_energy_along_the_normal_eV": 0.46, "binding_that_remains_eV": 0.57, "spare_eV": -0.11, "gained_by_changes_of_spin_state_eV": 0.02, "drift_of_the_total_energy_%_of_the_kick": -0.1}, {"kick_eV": 3.829, "outcome": "Cl leaves", "after_fs": 113, "steps_calculated": 38, "highest_rise_Å": 3.25, "kinetic_energy_along_the_normal_eV": 0.67, "binding_that_remains_eV": 0.58, "spare_eV": 0.09, "gained_by_changes_of_spin_state_eV": 0.02, "drift_of_the_total_energy_%_of_the_kick": -0.1}, {"kick_eV": 4.08, "outcome": "Cl leaves", "after_fs": 100, "steps_calculated": 36, "highest_rise_Å": 3.16, "kinetic_energy_along_the_normal_eV": 0.94, "binding_that_remains_eV": 0.62, "spare_eV": 0.33, "gained_by_changes_of_spin_state_eV": 0.04, "drift_of_the_total_energy_%_of_the_kick": -0.2}, {"kick_eV": 5.325, "outcome": "Cl leaves", "after_fs": 71, "steps_calculated": 34, "highest_rise_Å": 3.02, "kinetic_energy_along_the_normal_eV": 2.24, "binding_that_remains_eV": 0.74, "spare_eV": 1.5, "gained_by_changes_of_spin_state_eV": 0.03, "drift_of_the_total_energy_%_of_the_kick": 0.1}], "the_slowest_flight_that_left": {"about": "In r²SCAN, after the kick of 3.829 eV. The rise, the kinetic energy and the pull are along the normal, for the centre of mass of the kicked atoms with any ligands that hung on them, less any that have broken away. Their moment is that within the PAW spheres, which hold only part of it.", "columns": ["fs", "rise_Å", "kinetic_energy_eV", "the_cell's_potential_energy_eV", "pull_back_eV_per_Å", "moment_μB"], "rows": [[13.2, 0.58, 3.18, 0.64, 1.64, 0.0], [24.57, 1.03, 2.46, 1.3, 1.53, 0.0], [40.43, 1.56, 1.74, 1.98, 1.18, 0.0], [55.98, 2.0, 1.27, 2.47, 0.9, 0.0], [78.04, 2.53, 0.9, 2.83, 0.54, 0.0], [101.41, 3.02, 0.72, 2.95, 0.27, 0.36]], "hardest_pull_eV_per_Å": 1.66, "at_a_rise_of_Å": 0.67, "as_Cl_comes_clear": {"angle_from_the_normal_deg": 4, "kinetic_energy_of_its_sideways_motion_eV": 0.0, "kinetic_energy_of_the_slab_eV": 0.15, "largest_move_of_an_atom_of_the_slab_Å": 0.15}}, "least_energy_of_a_particle_that_could_give_the_kick": {"about": "By the kinematics of one elastic head-on collision, from the r²SCAN threshold. They hold only for one direct hit from behind the atom, as by an electron that has crossed a thin foil, and aren't thresholds for a plasma's ions.", "an_ion_eV": {"He": 10.3, "Ne": 4.04, "Ar": 3.75, "Kr": 4.47, "Xe": 5.58}, "an_electron_keV": 57.2}, "tests_of_the_method": {"The frozen removal energy in r²SCAN on a Γ-centred 3×3 mesh": {"eV": 3.59, "difference_eV": 0.0, "difference_%": 0.1}}, "structure": {"about": "In Å, with atoms counted from 0.", "cell": [[11.43, 0.0, 0.0], [-5.715, 8.082, 0.0], [0.0, 0.0, 21.9]], "symbols": ["Ni", "Ni", "Ni", "Ni", "Ni", "Ni", "Ni", "Ni", "Al", "Al", "Al", "Al", "Al", "Al", "Al", "Al", "Ni", "Ni", "Ni", "Ni", "Ni", "Ni", "Ni", "Ni", "Al", "Al", "Al", "Al", "Al", "Al", "Al", "Al", "Ni", "Ni", "Ni", "Ni", "Ni", "Ni", "Ni", "Ni", "Al", "Al", "Al", "Al", "Al", "Al", "Al", "Al", "Ni", "Ni", "Ni", "Ni", "Ni", "Ni", "Ni", "Ni", "Al", "Al", "Al", "Al", "Al", "Al", "Al", "Al", "Cl", "Cl", "Cl", "Cl", "Cl", "Cl", "Cl", "Cl"], "positions": [[-2.858, 6.062, 2.0], [0.0, 2.021, 2.0], [0.0, 6.062, 2.0], [2.858, 2.021, 2.0], [2.858, 6.062, 2.0], [5.715, 2.021, 2.0], [5.715, 6.062, 2.0], [8.572, 2.021, 2.0], [4.286, 0.0, 2.0], [1.429, 4.041, 2.0], [7.144, 0.0, 2.0], [4.286, 4.041, 2.0], [10.001, 0.0, 2.0], [7.144, 4.041, 2.0], [1.429, 0.0, 2.0], [-1.429, 4.041, 2.0], [2.858, 0.0, 4.021], [0.0, 4.041, 4.021], [5.715, 0.0, 4.021], [2.858, 4.041, 4.021], [8.572, 0.0, 4.021], [5.715, 4.041, 4.021], [0.0, 0.0, 4.021], [-2.858, 4.041, 4.021], [4.286, 2.021, 4.021], [1.429, 6.062, 4.021], [7.144, 2.021, 4.021], [4.286, 6.062, 4.021], [-1.429, 2.021, 4.021], [-4.286, 6.062, 4.021], [1.429, 2.021, 4.021], [-1.429, 6.062, 4.021], [2.857, 2.034, 6.106], [0.001, 6.048, 6.106], [5.715, 2.007, 6.106], [2.857, 6.075, 6.106], [8.571, 2.035, 6.105], [5.716, 6.048, 6.105], [0.001, 2.007, 6.105], [-2.858, 6.076, 6.106], [4.286, 4.041, 5.986], [7.144, 0.0, 5.987], [7.144, 4.041, 5.988], [10.001, 0.0, 5.986], [-1.429, 4.041, 5.986], [1.429, 0.0, 5.987], [1.429, 4.041, 5.987], [4.286, 0.0, 5.986], [2.858, 3.996, 7.862], [5.713, 0.045, 7.862], [5.713, 4.086, 7.862], [8.573, -0.045, 7.862], [-2.857, 3.996, 7.862], [-0.002, 0.044, 7.862], [-0.002, 4.085, 7.862], [-2.857, 8.037, 7.862], [4.286, 6.062, 8.168], [7.143, 2.021, 8.169], [-4.286, 6.062, 8.169], [-1.429, 2.021, 8.167], [-1.429, 6.062, 8.168], [1.428, 2.021, 8.169], [1.429, 6.062, 8.169], [4.286, 2.021, 8.169], [5.709, 3.0, 9.942], [-0.006, -1.041, 9.941], [-2.866, 9.125, 9.941], [2.847, 5.084, 9.941], [5.708, -1.042, 9.941], [-2.867, 5.083, 9.941], [-0.005, 2.999, 9.941], [8.563, 1.043, 9.941]], "held_atoms": [0, 1, 2, 3, 4, 5, 6, 7, 8, 9, 10, 11, 12, 13, 14, 15, 16, 17, 18, 19, 20, 21, 22, 23, 24, 25, 26, 27, 28, 29, 30, 31], "kicked_atoms": [64], "direction_of_the_kick": [0, 0, 1], "moves_of_over_0.2_Å_by_the_end_of_the_trial_at_3.829_eV": {"Cl 64": [-0.01, -0.09, 3.25]}}, "notes_on_the_results": {"doubts": ["At 3.629 eV much binding remained where the trajectory stopped, 0.57 eV (16% of the kick). That usually means that the fragment still shares charge with the slab, which r²SCAN exaggerates. Any further loss to the slab is neglected.", "At 3.829 eV much binding remained where the trajectory stopped, 0.58 eV (15% of the kick). That usually means that the fragment still shares charge with the slab, which r²SCAN exaggerates. Any further loss to the slab is neglected."]}, "run_times": ["r²SCAN relaxation in VASP (72 atoms): 1,142 s on 32 vCPUs (Intel Xeon).", "single point in VASP (r²SCAN), 8 runs (71 to 72 atoms): 276 to 696 s each on 32 vCPUs (AMD EPYC, Intel Xeon).", "single points of a free atom or molecule in VASP, in several spin states (r²SCAN) (1 atoms): 31 s on 16 vCPUs (AMD EPYC).", "a leg of a r²SCAN trajectory in VASP, 8 runs (72 atoms): 1,076 to 5,255 s each on 32 vCPUs (AMD EPYC, Intel Xeon).", "single points in VASP (r²SCAN, r²SCAN+rVV10, PBEsol, RPBE), 2 runs (71 to 72 atoms): 235 to 407 s each on 32 vCPUs (AMD EPYC).", "single points of a free atom or molecule in VASP, in several spin states (r²SCAN, r²SCAN+rVV10, PBEsol, RPBE) (1 atoms): 41 s on 16 vCPUs (AMD EPYC).", "r²SCAN single point in VASP, with Bader's charges by critic2 (72 atoms): 287 s on 32 vCPUs (Intel Xeon)."]}